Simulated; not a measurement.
{"formula": "TiMo", "space_group": "Cmmm", "property": "Bader charges", "method": {"name": "r²SCAN, with Bader's analysis of the density", "program": "our DFT code", "known_error": "In our tests on over 100 crystals, our DFT code's and VASP's mean charges of an element differed by 0.01 e in the median, and by about 0.3 e at most, in perchlorates, where our DFT code's match a calculation with all the electrons."}, "notes": ["Sites are numbered by element in the order of the structure's list, and are given only where an element's atoms differ by 0.05 e or more.", "A Bader charge is not an oxidation state: in a salt it's usually smaller, and in an alloy it also counts how the atoms share the space.", "Our own script averages the atoms' charges, and gives any maximum of the density on a bond between two like atoms of a non-metal or metalloid to those atoms.", "Electrons between the atoms, as in an electride, count as an atom's unless the density has a maximum there."], "caution": "The crystal's structure or ground state is in some doubt; see the notes after the results.", "values": {"mean_charges_e": {"Ti": 0.92, "Mo": -0.92}, "charges_of_unlike_sites_e": {"Ti1": 1.15, "Ti2": 0.87, "Ti3": 0.86, "Mo1": -0.23, "Mo2": -1.09, "Mo3": -1.09}, "mean_basin_volumes_Å3": {"Ti": 12.0, "Mo": 20.2}}, "structure": {"cell": {"a": 4.499, "b": 15.903, "c": 4.493}, "sites": [["Ti", "2a", 0, 0, 0], ["Ti", "4i", 0, 0.1898, 0], ["Ti", "4j", 0, 0.3076, 0.5], ["Mo", "2c", 0.5, 0, 0.5], ["Mo", "4i", 0, 0.4008, 0], ["Mo", "4j", 0, 0.0989, 0.5]], "relaxed_in": "r²SCAN", "starting_structure": "a calculated one from the Open Quantum Materials Database"}, "ground_state": {"method": "r²SCAN", "program": "our DFT code", "energy_above_hull_meV_per_atom": 72, "magnetic_order": "antiferromagnetic", "kind_of_order_is_decided_in_this_method": false}, "notes_on_the_results": {"notes": ["The remaining notes are on the crystal's structure and ground state.", "Another structure of this formula, one from Alexandria in space group Imma, lies 65 meV per atom below the crystal.", "The magnetic order is undecided, since the lowest states are too close to rank with confidence. DFT often gives a metal weak moments that the real one lacks, so this one's may not be real."]}, "run_times": {"this_property": ["Our DFT code, r²SCAN single point with Bader charges (20 atoms, 288 k-points, spin-polarised): 1.9 min on 16 vCPUs (Intel Xeon)."]}}